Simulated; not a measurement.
{"molecule": "ZnMe2(NMe3)", "what": "The cross section and rate for the ionisation of dimethyl(trimethylamine)zinc by electrons, with its polarisability, in the gas", "formula": "C5H15NZn", "ligands": {"Me": "methyl", "NMe3": "trimethylamine"}, "about": "Each species is calculated as one molecule in vacuum, in its lowest form found. Molecules are chosen to fill series, and some have never been made.", "series": ["The ions of MMe2(NMe3), in the gas", "The ions of Zn(NMe3)X2, in the gas", "The ions of ZnMe2L (L neutral), in the gas"], "method": {"structure": "The lowest form found of the neutral, a singlet, from starts that the learned potential OrbMol-v2 proposed. It was relaxed in ωB97X-D3(BJ), in PySCF.", "cross_section": "The binary-encounter-Bethe (BEB) model of Kim and Rudd (Phys. Rev. A 50, 3954), a formula with no fitted constant, on the binding and kinetic energies of Hartree–Fock orbitals from PySCF 2.15.1. Those are in def2-TZVP. The level with the largest share (99%) of the orbital that ωB97X-D3(BJ)'s ion lacks is moved to ωB97M-V's vertical ionisation energy, as is any that lies above that, and the others keep Hartree–Fock's energies, which are often too deep. The rates depend strongly on those levels, so they're rougher than the peak. It's the total over all the ions that a collision gives, but leaves out excitation followed by autoionisation. Orbitals of like energies are listed together. Atoms beyond Ne have that basis uncontracted, and SBKJC core potentials, after Huo and Kim (Chem. Phys. Lett. 319, 576). Ionisation from those cores is left out.", "on_G₀W₀'s_levels": "The same sum, on ωB97X-D3(BJ)'s orbitals in that basis, with their binding energies from PySCF's G₀W₀ (density-fitted, by analytic continuation), and with no level moved. Each estimates a band of the photoelectron spectrum, without spin–orbit coupling, though beyond about 20 eV a real band often breaks up into satellites. Levels that DFT puts deeper than 40 eV only keep DFT's energies, and are marked so. A level's make-up is Löwdin's, in the free atoms' orbitals.", "dipole_and_polarisability": "ωB97M-V without its VV10 term, in PySCF, with all electrons in x2c-TZVPPall and diffuse functions. The polarisability is the electronic part alone, from the dipole in small static fields."}, "checks_against_measurements": ["On 13 measured peak cross sections of main-group molecules (etchants, CO2 and halides of Si, Ga, Ge and Sn), BEB on Hartree–Fock's levels is off by a mean of 1.54 Å² (20.6%), and it misses the limits that were set beforehand (20% in values, 50% in their differences, and 85% of those with the right sign). Its mean signed error is -9.8%, and its largest is 3.71 Å². Its differences between related molecules are 38% off, and 10 of the 11 that are clearly not zero have the right sign. On those 13, BEB on G₀W₀'s levels is off by 22.7%, and misses the limits too. On 7 more (alcohols, oxides of nitrogen and C2H2), which are too few to judge, the two are off by 12.5% and 20.6%, or 16.1% and 19.5% with a rough value for SiMe4.", "The rates, and the cross sections away from the peak, aren't checked.", "On 240 measured photoelectron bands up to 20 eV, of 50 small closed-shell molecules with no metal (matched in order), G₀W₀ is off by a mean of 0.24 eV (1.6%) and at most 1.0 eV, which passes the limit of 3% that was set beforehand. On 58 measured first bands of closed shells, many with heavy atoms, G₀W₀ is off by a mean of 0.15 eV (1.3%) and at most 0.5 eV, which passes the limit of 3% that was set beforehand. Radicals' aren't checked.", "On 16 measured polarisabilities (of hydrides, halides, three metallocenes and OsO4), ωB97M-V is off by a mean of 0.31 Å³ (3.6%), which passes the limit of 6% that was set beforehand, as do its trends. It had no case like this one, so this counts as unchecked."], "vertical_ionisation_energy_eV": {"ωB97M-V": 8.57, "PBE0-D3(BJ)": 8.28, "r²SCAN-D4": 8.14, "B2GP-PLYP-D3(BJ)": 8.42}, "Hartree–Fock_orbitals_[binding_eV,kinetic_eV,electrons]": [[9.1, 32.2, 2, "moved to the ionisation energy"], [9.9, 46.8, 2], [12.0, 34.5, 2], [13.4, 31.1, 4], [13.6, 25.7, 4], [14.4, 34.9, 4], [14.7, 29.4, 2], [15.5, 28.4, 4], [17.8, 32.7, 4], [18.3, 43.1, 2], [19.9, 285.3, 6], [20.2, 291.3, 4], [22.7, 40.9, 2], [23.7, 34.6, 2], [24.0, 44.4, 2], [26.5, 36.9, 4], [34.2, 46.4, 2], [104.6, 151.2, 6], [156.9, 79.2, 2], [305.4, 436.0, 10], [424.3, 601.9, 2]], "BEB_cross_section_Å²": {"10 eV": 0.283, "12 eV": 0.883, "15 eV": 2.41, "20 eV": 6.41, "30 eV": 12.6, "50 eV": 18.0, "70 eV": 19.2, "100 eV": 18.9, "200 eV": 15.4, "500 eV": 9.35, "1000 eV": 5.79}, "its_peak": {"eV": 78, "Å²": 19.3}, "BEB_rate_coefficient_for_Maxwellian_electrons_m³_per_s": {"kT = 2 eV": {"value": 5.1e-16, "with_the_methods'_highest_and_lowest_ionisation_energies": [5.1e-16, 6.1e-16]}, "kT = 3 eV": {"value": 3.7e-15, "with_the_methods'_highest_and_lowest_ionisation_energies": [3.7e-15, 4.2e-15]}, "kT = 5 eV": {"value": 2.4e-14, "with_the_methods'_highest_and_lowest_ionisation_energies": [2.4e-14, 2.5e-14]}, "kT = 10 eV": {"value": 1.3e-13, "with_the_methods'_highest_and_lowest_ionisation_energies": [1.3e-13, 1.3e-13]}}, "on_G₀W₀'s_levels": {"G₀W₀_levels_[binding_eV,kinetic_eV,electrons,make-up]": [[8.7, 35.2, 2, "87% C 2p"], [9.1, 59.7, 2, "39% N 2p, 30% C 2p"], [11.2, 38.6, 2, "37% C 2p, 22% Zn 4s"], [12.5, 43.7, 2, "54% C 2p, 38% H 1s"], [12.6, 49.4, 2, "52% C 2p, 38% H 1s"], [12.8, 29.3, 2, "58% C 2p, 38% H 1s"], [12.9, 26.2, 2, "58% C 2p, 39% H 1s"], [13.6, 36.5, 4, "51% C 2p, 30% H 1s"], [13.9, 30.5, 2, "57% C 2p, 41% H 1s"], [14.6, 38.0, 4, "57% C 2p, 34% H 1s"], [15.4, 276.7, 10, "91% Zn 3d"], [16.6, 37.3, 4, "49% C 2p, 22% H 1s"], [17.0, 39.1, 2, "46% C 2p, 24% N 2p"], [20.4, 39.5, 2, "36% H 1s, 23% C 2s"], [20.9, 35.6, 4, "52% C 2s, 42% H 1s"], [23.5, 37.9, 4, "47% C 2s, 30% H 1s"], [29.4, 47.2, 2, "43% N 2s, 26% C 2s"], [89.0, 150.5, 6, "100% Zn 3p", "DFT's"], [136.3, 78.8, 2, "99% Zn 3s", "DFT's"], [279.5, 435.5, 10, "99% C 1s", "DFT's"], [393.2, 601.4, 2, "100% N 1s", "DFT's"]], "BEB_cross_section_Å²": {"10 eV": 0.34, "12 eV": 0.996, "15 eV": 2.93, "20 eV": 7.38, "30 eV": 14.1, "50 eV": 19.8, "70 eV": 21.2, "100 eV": 20.9, "200 eV": 17.1, "500 eV": 10.4, "1000 eV": 6.49}, "its_peak": {"eV": 78, "Å²": 21.2}, "BEB_rate_coefficient_for_Maxwellian_electrons_m³_per_s": {"kT = 2 eV": 5.8e-16, "kT = 3 eV": 4.3e-15, "kT = 5 eV": 2.7e-14, "kT = 10 eV": 1.4e-13}, "agreement": "Its first level, at 8.65 eV, is 1% above ωB97M-V's vertical ionisation energy. Its peak is 10% above that on Hartree–Fock's levels, and its rate at kT = 3 eV is 16% above theirs."}, "in_ωB97M-V": {"dipole_moment_D": 3.6, "mean_polarisability_Å³": 15.2}, "atoms_in_ωB97X-D3(BJ)_Å": "Zn 0.000 0.000 0.000; C 1.284 0.382 -1.449; H 1.929 1.249 -1.215; H 1.956 -0.470 -1.648; H 0.772 0.615 -2.400; C -0.896 -1.073 1.394; H -0.446 -2.073 1.505; H -1.967 -1.225 1.169; H -0.846 -0.588 2.387; C -0.172 2.697 1.275; N -1.019 2.051 0.271; C -1.008 2.807 -0.982; C -2.384 1.888 0.771; H 0.858 2.772 0.894; H -0.163 2.091 2.193; H -0.532 3.714 1.525; H -1.601 2.274 -1.739; H -1.432 3.821 -0.848; H 0.022 2.893 -1.353; H -2.988 1.348 0.026; H -2.862 2.867 0.973; H -2.372 1.296 1.695", "run_times": ["ωB97X-D3(BJ) relaxations of a neutral species, with its vibrations, and its single points in four functionals and with spin–orbit coupling, and its ions at that structure, its Hartree–Fock orbitals and its dipole in small fields, in PySCF (22 atoms): 948 s on 8 vCPUs (AMD EPYC).", "ωB97X-D3(BJ) single points of a neutral and its cation, with the neutral's Hartree–Fock orbitals and G0W0 levels, in PySCF (22 atoms): 181 s on 8 vCPUs (Intel Xeon)."]}